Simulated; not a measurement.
{"formula": "BaLa2Ag3", "space_group": "P4/mmm", "property": "plasma frequency and Fermi velocity", "method": {"name": "r²SCAN", "program": "The DFT code and BoltzTraP2 26.3.1", "known_error": "In our tests on 28 metals, its plasma frequencies missed the measured ones by 13% in the median and were mostly too high, most of all in the magnets Fe and FeSn, at 1.7 and 2.6 times the measured."}, "notes": ["BoltzTraP2 interpolated the bands from 760 irreducible k-points. The sums over the Fermi surface are at 300 K, without spin–orbit coupling. The plasma frequency is Drude's, unscreened. All electrons are taken to have one mean free path λ, which isn't calculated. Correlations that make electrons heavier are left out."], "structure": {"cell": {"a": 3.909, "c": 11.664}, "sites": [["Ba", "1a", 0, 0, 0], ["La", "2g", 0, 0, 0.3391], ["Ag", "1d", 0.5, 0.5, 0.5], ["Ag", "2h", 0.5, 0.5, 0.1985]], "relaxed_in": "r²SCAN", "starting_structure": "a calculated one from the Alexandria database"}, "values": {"plasma_frequency_eV": 4.08, "rms_fermi_velocity_1e5_m_per_s": 4.55, "resistivity_times_mean_free_path_1e-16_ohm_m2": 14.4, "lowest_plasma_frequency_eV": 3.14, "highest_plasma_frequency_eV": 4.48, "resistivity_times_mean_free_path_along_best_axis_1e-16_ohm_m2": 12.2, "resistivity_times_mean_free_path_along_worst_axis_1e-16_ohm_m2": 22.3}, "ground_state": {"method": "r²SCAN", "program": "dft", "energy_above_hull_meV_per_atom": 23, "magnetic_order": "none"}, "notes_on_the_results": {"notes": ["The plasma frequency is 4.48 eV in the ab plane and 3.14 along c, with a root mean square of 4.08. On their own k-mesh, these sums have 0.92 states per eV and atom at the Fermi level.", "The resistivity times λ is 12.2 × 10⁻¹⁶ Ω m² in the ab plane and 22.3 along c, with a harmonic mean of 14.4."]}, "run_times": {"this_property": ["r²SCAN single point with band energies, 2 runs (6 atoms, 256 k-points): 14 s (bands at 56 k-points) and 20 s (bands at 126 k-points) on 4 vCPUs (AMD EPYC).", "r²SCAN single point with band energies, 5 runs (6 atoms, 256 k-points): from 10 s (bands at 300 k-points) to 16 s (bands at 760 k-points) on 16 vCPUs (AMD EPYC), summing to 62 s.", "BoltzTraP2, band interpolation and Boltzmann transport, 4 runs (6 atoms, 7 bands): from 5 s (56 irreducible k-points) to 15 s (760 irreducible k-points) on 4 vCPUs (AMD EPYC), summing to 34 s.", "Together these used 21 vCPU-minutes."]}}